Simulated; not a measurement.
{"title": "Ga(CH₃)₃(g) → Ga(CH₃)₂* + CH₃*, at two neighbouring rebonded atoms at a step's foot (bare Si and bare Si) on otherwise H-covered Si(001)-2×1 with rebonded SB steps", "sort": "dissociative adsorption", "process": "epitaxy on Si from the vapour, or its doping, pretreatment or contamination", "equation": "Ga(CH₃)₃(g) → Ga(CH₃)₂* + CH₃*", "surface": "H-covered Si(001)-2×1 with rebonded SB steps: a strip of the top layer, three dimers long, that repeats every eight surface spacings. The steps cross its dimer rows, and the lower terrace's first atoms are bonded to their edges. Each dangling bond bears H, except at the reacting site. The site is two neighbouring rebonded atoms at a step's foot (Si and Si), which are bare. What it costs to uncover a site isn't counted. In the equation, * marks a group on the surface.", "molecules": ["trimethylgallium"], "series": [{"series": "dissociative adsorption, as the face changes (reaction: Ga(CH₃)₃(g) → Ga(CH₃)₂* + CH₃*; crystal: Si; cover of the other sites: H)", "what_changes": "the face", "here": "(001)-2×1 with rebonded SB steps, at two neighbouring rebonded atoms at a step's foot (bare Si and bare Si)"}, {"series": "dissociative adsorption, as the reaction changes (crystal: Si; face: (001)-2×1 with rebonded SB steps; cover of the other sites: H; at two neighbouring rebonded atoms at a step's foot (bare Si and bare Si))", "what_changes": "the reaction", "here": "Ga(CH₃)₃(g) → Ga(CH₃)₂* + CH₃*"}, {"series": "dissociative adsorption, as the site changes (reaction: Ga(CH₃)₃(g) → Ga(CH₃)₂* + CH₃*; crystal: Si; face: (001)-2×1 with rebonded SB steps; cover of the other sites: H)", "what_changes": "the site", "here": "at two neighbouring rebonded atoms at a step's foot (bare Si and bare Si)"}], "method": {"slab": "The slab has 7 atomic layers, and was built at the bulk's r²SCAN+rVV10 lattice constants. Its lowest two layers are held, as is the underside's ending of H. The top's reconstruction and cover were chosen, and weren't tested against others. For this record DFT relaxed all but the 128 held atoms of the slab's 294 (Si₂₀₄H₉₀), in a periodic cell of 15.37 by 30.75 Å at 90° (4.73 nm²) that is 27.5 Å high.", "dft": "Plane-wave PAW DFT in our DFT code, with a cutoff of 510 eV (around which the plane waves fade out), the single k-point (0.25, 0.25), Gaussian smearing of 0.02 eV and a dipole correction. Each gas is one molecule in a box, at the same cutoff. Structures were converged on r²SCAN+rVV10's own forces, to 0.03 eV/Å unless a doubt says otherwise, by our optimiser, in which a learned potential only chooses the next point. Each energy is then a single point with a search for lower electronic states, magnetic ones included. The values in HSE06-D3(BJ), rev-vdW-DF2, RPBE and ωB97M-V are such single points on r²SCAN+rVV10's structures, and not those methods' own minima or saddles. RPBE has no dispersion term, so can put a state that dispersion binds, as it does a large adsorbed molecule, far too high.", "search": "Paths were searched with the potential PET-MAD (PET-MAD-S 1.6, learned from r²SCAN without spin), with D3(BJ) added. From 2 choices of reacting atoms it relaxed 240 poses with the bonds half made, tried to climb from 12 of them to saddles, and drove the bonds from 30 other starts, and found 29 paths, repeats included. One of the lowest paths was then tried in DFT. A path, or another reaction altogether, may exist.", "zero_point_terms": "They are harmonic, from the vibrations of 20 atoms at and around the reacting bonds, with all the others held. Each is for r²SCAN+rVV10's own states, and needn't suit a method whose value is between others."}, "known_errors": ["This sort of step missed our check against measurements. Against 3 measured activation energies of hydrides' and HCl's sticking on Si(001) and Ge(001), with zero-point terms added and the lowest of our mechanisms for each, r²SCAN+rVV10 was off by 0.33 eV on average (98% of their mean size), and too low in each. On the same structures the error was 0.26 eV (77%) in HSE06-D3(BJ), 0.21 eV (62%) in rev-vdW-DF2, 0.19 eV (57%) in RPBE. An apparent activation energy of sticking is only a rough measure of the saddle's energy from the gas.", "In 94 random steps of this kind, a second search with two to four times the tries found a path more than 0.1 eV lower, or one with no barrier, in 6, where barriers averaged 1.0 eV. Six slower ones hadn't ended, and neither search can find a mechanism that wasn't among its routes.", "On our structures, mostly of non-metals, VASP's single points repeated 133 of r²SCAN+rVV10's barriers to 0.008 eV on average (1% of their mean size), and 159 reaction energies to 0.012 eV (1%). A finer k-mesh moved such values by under 0.01 eV on average (under 1%), and by 0.17 eV at most.", "Energies are electronic ones, extrapolated to no smearing, with no zero-point, thermal or entropy terms and no spin–orbit coupling. They hold for this slab and coverage, and the slab's size wasn't varied for this case."], "doubts": ["Some of these results are doubtful; see the notes after them."], "reacting_bonds": {"where_the_product's_search_began": "Ga(CH₃)₂ goes to a surface Si atom and CH₃ to the other", "bonds_to_form": ["Ga295–Si23", "C296–Si24"], "bonds_to_break": ["Ga295–C296"]}, "outcome": "No path for this step was found, so the barrier is unknown. One search ended thus: “The path has a hump, at which no saddle was found.” The product is the lowest that a separate search with the potential found, relaxed by DFT.", "values": [{"quantity": "barrier", "definition": "No path was found.", "eV": null}, {"quantity": "reaction energy", "definition": "The energy of the surface after the step less that of the reactants apart. It's negative where the step releases energy.", "eV": {"r²SCAN+rVV10": -3.01, "HSE06-D3(BJ)": -3.16, "rev-vdW-DF2": -2.98, "RPBE": -2.28, "ωB97M-V": -3.35}, "agreement": "The slab's 4 methods with dispersion agree on the sign, and span 0.37 eV, or 12% of r²SCAN+rVV10's value. RPBE, without dispersion, has the same sign as r²SCAN+rVV10.", "zero_point_term_to_add_eV": {"r²SCAN+rVV10": 0.07}}], "states": {"about": "All of these are r²SCAN+rVV10's, unless a key names another method. An atom's number is its place in the cell, and a bonded neighbour is any atom within about 1.3 times the sum of the covalent radii, which at a saddle can be a mere contact. Energies count from the surface before the step, with any arriving gas far away. Bader's charges are left out where their basins were doubtful, and on a slab with covalent bonds between like atoms, where their signs can mislead. Löwdin's are on another scale, and are too positive by the electrons that their orbitals miss, as their mean shows. Atoms' moments are Hirshfeld's. A slab's gap and edges are those of the whole thin slab at its k-points, surface states and underside included, so they aren't the material's own. Those points omit Γ, so they can overstate even the slab's gap, and serve only to compare states. Where a molecule has no bound empty level, its LUMO is a state of its box. The dipole is the whole cell's, and is positive where its positive end is on top.", "in_order": [{"state": "the surface before the step", "is": "a minimum", "bonded_neighbours_Å": {"Si23": "Si55 2.37, Si54 2.38, Si27 2.50", "Si24": "Si55 2.37, Si56 2.38, Si28 2.50"}, "loewdin_charges_e": {"Si23": 0.04, "Si24": 0.04, "mean of all atoms": 0.04}, "moments_muB": {"cell": 0.0, "Si24": 0.59, "Si23": -0.59}, "gap_eV": {"r²SCAN+rVV10": 1.2, "HSE06-D3(BJ)": 1.56}, "band_edges_from_the_vacuum_eV": {"r²SCAN+rVV10": {"highest_filled": -5.09, "lowest_empty": -3.89}, "HSE06-D3(BJ)": {"highest_filled": -5.27, "lowest_empty": -3.71}}, "dipole_e_Å": 0.45}, {"state": "the arriving gas", "is": "a molecule of GaC₃H₉", "lengths_Å": {"Ga295–C296": 1.96}, "bonded_neighbours_Å": {"Ga295": "C300 1.96, C296 1.96, C304 1.96", "C296": "H298 1.09, H299 1.09, H297 1.09, Ga295 1.96"}, "loewdin_charges_e": {"Ga295": 0.96, "C296": -0.8, "mean of all atoms": 0.03}, "homo_lumo_gap_eV": {"r²SCAN+rVV10": 5.45, "HSE06-D3(BJ)": 6.18}}, {"state": "the surface after the step", "is": "a minimum", "energy_eV": -3.01, "lengths_Å": {"Ga295–Si23": 2.4, "C296–Si24": 1.89, "Ga295–C296": 3.59}, "bonded_neighbours_Å": {"Si23": "Si55 2.40, Si54 2.41, Si27 2.51, Ga295 2.40", "Si24": "C296 1.89, Si55 2.39, Si56 2.40, Si28 2.52", "Ga295": "C300 1.96, C304 1.96, Si23 2.40", "C296": "H298 1.09, H297 1.09, H299 1.09, Si24 1.89"}, "loewdin_charges_e": {"Si23": -0.04, "Si24": 0.38, "Ga295": 0.68, "C296": -0.71, "mean of all atoms": 0.04}, "gap_eV": {"r²SCAN+rVV10": 1.42, "HSE06-D3(BJ)": 1.85}, "band_edges_from_the_vacuum_eV": {"r²SCAN+rVV10": {"highest_filled": -5.19, "lowest_empty": -3.77}, "HSE06-D3(BJ)": {"highest_filled": -5.43, "lowest_empty": -3.58}}, "dipole_e_Å": 0.71}]}, "structures": {"about": "Positions in Å of the reacting groups and the atoms that hold them, with the vacuum along +z. The slab is periodic in its plane, so two bonded atoms may be printed a cell apart. The minima and saddles are r²SCAN+rVV10's.", "the surface before the step": "Si23 7.70 10.65 13.69; Si24 11.52 10.65 13.70; Si27 7.75 13.15 13.56; Si28 11.47 13.15 13.56; Si54 5.76 9.87 12.55; Si55 9.61 9.83 12.54; Si56 13.46 9.87 12.55", "the surface after the step": "Si23 7.72 10.64 13.79; Si24 11.50 10.61 13.76; Si27 7.75 13.13 13.55; Si28 11.47 13.12 13.57; Si54 5.78 9.88 12.57; Si55 9.60 9.86 12.52; Si56 13.44 9.88 12.56; Ga295 7.93 10.01 16.10; C296 11.47 9.97 15.54; H297 11.37 8.89 15.56; H298 12.39 10.24 16.06; H299 10.64 10.41 16.11; C300 7.88 8.14 16.66; H301 8.00 8.03 17.74; H302 6.93 7.68 16.36; H303 8.67 7.58 16.16; C304 8.16 11.51 17.34; H305 8.93 12.19 16.99; H306 7.22 12.09 17.37; H307 8.40 11.19 18.35"}, "notes_on_the_results": {"doubts": ["One of the potential's lowest adsorbed complexes reacted as DFT relaxed it, by this step or another, so there may be a way with no barrier, or a deeper well before the saddle."]}, "run_times": ["relaxations with the learned potential PET-MAD and D3(BJ) (294 atoms): 71 s on 8 vCPUs (AMD EPYC).", "r²SCAN+rVV10 relaxation in our DFT code, with the learned potential PET-MAD choosing the steps, 4 runs (294 atoms): 147 to 1,146 s each on 16 vCPUs (AMD EPYC, Intel Xeon).", "a run of our DFT code that needed more memory, 6 runs (294 to 307 atoms): 194 to 503 s each on 16 vCPUs (AMD EPYC, Intel Xeon).", "r²SCAN+rVV10 single point in our DFT code, with a search for lower electronic states, 11 runs (294 to 307 atoms): 241 to 1,131 s each on 32 vCPUs (AMD EPYC, Intel Xeon).", "search for the step's paths with the learned potential PET-MAD and D3(BJ), 2 runs (307 atoms): 3,013 to 8,557 s each on 16 vCPUs (AMD EPYC).", "r²SCAN+rVV10 relaxation in our DFT code, with the learned potential PET-MAD choosing the steps, 7 runs (294 to 307 atoms): 664 to 1,695 s each on 32 vCPUs (AMD EPYC, Intel Xeon).", "r²SCAN+rVV10 relaxation of a molecule in our DFT code, with the learned potential PET-MAD choosing the steps (13 atoms): 19 s on 8 vCPUs (AMD EPYC).", "r²SCAN+rVV10 single point of a molecule in our DFT code, with a search for lower electronic states (13 atoms): 30 s on 8 vCPUs (AMD EPYC).", "r²SCAN+rVV10 search for saddles and their ends in our DFT code, with the learned potential PET-MAD choosing the steps, 2 runs (307 atoms): 12,346 to 17,571 s each on 32 vCPUs (AMD EPYC, Intel Xeon).", "search for the lowest product with the learned potential PET-MAD and D3(BJ) (307 atoms): 1,243 s on 16 vCPUs (AMD EPYC).", "rev-vdW-DF2 single point of a molecule in our DFT code, with a search for lower electronic states (13 atoms): 15 s on 8 vCPUs (AMD EPYC).", "RPBE single point of a molecule in our DFT code, with a search for lower electronic states (13 atoms): 14 s on 8 vCPUs (AMD EPYC).", "HSE06-D3(BJ) single point of a molecule in our DFT code, with a search for lower electronic states (13 atoms): 25 s on 8 vCPUs (AMD EPYC).", "ωB97M-V single point of a molecule in our DFT code, with a search for lower electronic states (13 atoms): 55 s on 8 vCPUs (AMD EPYC).", "rev-vdW-DF2 single point in our DFT code, with a search for lower electronic states, 2 runs (294 to 307 atoms): 145 to 309 s each on 32 vCPUs (AMD EPYC).", "RPBE single point in our DFT code, with a search for lower electronic states, 2 runs (294 to 307 atoms): 213 to 313 s each on 32 vCPUs (AMD EPYC, Intel Xeon).", "HSE06-D3(BJ) single point in our DFT code, with a search for lower electronic states, 2 runs (294 to 307 atoms): 47 to 51 s each on one H200.", "ωB97M-V single point in our DFT code, with a search for lower electronic states, 2 runs (294 to 307 atoms): 275 to 304 s each on one H200.", "r²SCAN+rVV10 force constants by finite differences in our DFT code (307 atoms): 6,629 s on 16 vCPUs (AMD EPYC).", "r²SCAN+rVV10 force constants by finite differences in our DFT code (13 atoms): 217 s on 8 vCPUs (AMD EPYC).", "r²SCAN+rVV10 force constants by finite differences in our DFT code (294 atoms): 4,057 s on 32 vCPUs (AMD EPYC)."]}